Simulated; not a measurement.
{"formula": "RbCuTiSe2S", "space_group": "Cmcm", "property": "optical response and colour of a metal", "method": {"name": "r²SCAN", "program": "dft", "known_error": "In our tests on 21 metals, its reflectance near 633 nm missed the measured one by 4 percentage points in the median, but by 19 to 28 in copper, TiN and AuAl₂, and in an earlier test by 38 in VN."}, "notes": ["The spectrum is that of independent particles, without local fields or spin–orbit coupling. The free electrons' damping isn't calculated, but taken as 0.1 eV. The transitions between bands are smeared by 0.1 eV, and their lifetimes, which would smooth peaks and dips, are left out.", "A reflectance is a flat surface's at normal incidence, and the colour is that of its mirror reflection in daylight. They and ε are means over polarisations. The film is free-standing and has that mean ε, and the sunlight is AM1.5G. The sphere is far smaller than the wavelength, and a value for a range is a mean over photon energy.", "The remaining notes are on the crystal's structure and ground state.", "r²SCAN puts Cu's and Ag's filled d levels too high, so such a compound's gap is typically 0.6 to 1.1 eV too narrow, and can close."], "caution": "Some of these results are doubtful; see the notes after them.", "structure": {"cell": {"a": 3.721, "b": 15.138, "c": 9.705}, "sites": [["Rb", "4c", 0, 0.2603, 0.25], ["Cu", "4c", 0, 0.5328, 0.25], ["Ti", "4a", 0, 0, 0], ["Se", "8f", 0, 0.3836, 0.5442], ["S", "4c", 0, 0.9467, 0.25]], "relaxed_in": "r²SCAN", "starting_structure": "a calculated one from the Open Quantum Materials Database"}, "values": {"unscreened_plasma_energy_of_free_electrons_eV": null, "polarisation_of_plasmon_and_onset": "none, as they are those of the mean ε", "lowest_plasmon_eV": null, "interband_onset_eV": null, "reflectance_percent": {"450 nm": 25, "550 nm": 30, "633 nm": 39, "650 nm": 41}, "permittivity_at_633_nm": {"ε1": 0.42, "ε2": 8.8}, "interband_ε2": {"0.5 eV": 5.6, "0.75 eV": 5.6, "1 eV": 7.9, "1.25 eV": 8.9, "1.5 eV": 9.3, "2 eV": 8.1, "3 eV": 4.1, "5 eV": 4.9}, "colour_CIELAB": {"L*": 63, "a*": 9, "b*": 11, "C*": 14}, "sunlight_absorbed_by_an_opaque_piece_percent": 66, "daylight_through_a_10_nm_film_percent": 63, "width_of_hyperbolic_range_eV": 0.0, "absorption_of_a_small_sphere_in_water_um2_per_um3": {"400 to 700 nm": 18, "700 to 1350 nm": 4.5}, "mean_interband_ε2_from_800_to_2500_nm": 7.5}, "ground_state": {"method": "r²SCAN", "program": "dft", "energy_above_hull_meV_per_atom": 36, "magnetic_order": "none"}, "notes_on_the_results": {"notes": ["In this method it is a semimetal, whose few free carriers depend on how the Fermi level is smeared. Their plasma energy comes out about 0.6 eV (1.0 along a, 0.1 along b and 0.4 along c), which is too rough to count as a value, and the plasmon gets none either.", "Up to 8 eV, the mean ε₂ of the transitions between bands has local peaks of 15 at 1.7 eV, 4.9 at 2.8 eV, 6.7 at 4.0 eV and 6.3 at 5.8 eV. It is already over 1 at 0.3 eV, the lowest energy that is looked at, so no onset is given.", "At 633 nm, by axis, ε is 1.9 + 8.2i along a, 5.7 + 4.7i along b and −6.4 + 14i along c. Depending on the polarisation, it reflects 35% along a, 24% along b and 59% along c, a contrast of 34 points by the unrounded values.", "Between 0.5 and 5 eV, a small sphere of it in water absorbs with its most prominent peak at 2.24 eV, where its cross-section for each volume is 24 μm² per μm³ and ε is −3.5 + 6.1i for the polarisation that absorbs most. By 5 eV that cross-section has risen further, to 39. The sphere's plasmon needs ε₁ near −3.5 and a small ε₂.", "From 1.76 eV to 2.50 eV, ε₁ is negative for one polarisation and positive for another. But to count as hyperbolic it has to be larger in size than ε₂ in both, and no such range is 0.05 eV wide. Within that stretch it comes nearest at 2.16 eV, where ε is 0.34 + 5.6i along a, 5.4 + 2.9i along b and −4.5 + 7.7i along c."]}, "run_times": {"this_property": ["r²SCAN single point with independent-particle optics (12 atoms, 240 k-points, 120-point k-mesh for the optics, 165 bands, k·p interpolation between the k-points): 3.7 min on 4 vCPUs (Intel Xeon)."]}}